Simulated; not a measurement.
{"formula": "Cr3O5(OH)", "space_group": "Cm", "property": "magnetic ground state among collinear orders", "method": {"name": "r²SCAN+U (U = 1 eV on Cr)", "program": "dft", "known_error": "On oxides and halides with a U in our tests, it told rightly whether a magnet has a net moment or is an antiferromagnet in 158 of 184, missed measured ordered moments by 0.3 μB on average, and gave an order to 10 of 11 that really have none. Its competing phases and elements may have used any of our builds. Put on one zero, their energies agreed within 0.13 meV per atom in nine of ten, but about one magnetic run in fifty ended in another state."}, "notes": ["The moments are spins alone, and a site's is that within a sphere whose radius is about 0.4 of its atom's shortest bond.", "A label such as Cr1 counts that element's sites, in the structure's order.", "The polarisation is averaged over about 0.1 eV."], "caution": "Some of these results are doubtful; see the notes after them.", "structure": {"cell": {"a": 13.813, "b": 2.937, "c": 4.558, "beta": 92.02}, "sites": [["Cr", "2a", 0, 0, 0], ["Cr", "2a", 0.3049, 0, 0.0368], ["Cr", "2a", 0.6517, 0, 0.5189], ["O", "2a", 0.0887, 0, 0.7046], ["O", "2a", 0.2158, 0, 0.3327], ["O", "2a", 0.423, 0, 0.8255], ["O", "2a", 0.5581, 0, 0.2066], ["O", "2a", 0.7508, 0, 0.8305], ["O", "2a", 0.8799, 0, 0.2525], ["H", "2a", 0.885, 0, 0.4658]], "relaxed_in": "r²SCAN+U (U = 1 eV on Cr)", "starting_structure": "a calculated one, made by putting other elements into a structure from the Materials Project or the Crystallography Open Database and relaxing it with the learned potential PET-OMat"}, "values": {"magnetic_order": "ferromagnetic", "kind_of_order_is_decided_in_this_method": true, "net_moment_μB_per_formula_unit": 7.0, "magnetisation_T": 0.88, "site_moments_μB": {"Cr1": 2.06, "Cr2": 2.03, "Cr3": 2.05, "O1": -0.12, "O2": -0.13, "O3": -0.06, "O4": -0.17, "O5": -0.1}, "spin_polarisation_at_fermi_level_percent": 100, "whole_band_gap_of_the_insulating_spin_eV": 3.82, "list_of_orders": [{"order": "parallel spins", "energy_meV_per_magnetic_atom": 0}, {"order": "spins opposed in none of the Cr1–Cr1 pairs at 2.94 Å, all of the Cr1–Cr2 pairs at 3.08 Å, none of the Cr1–Cr3 pairs at 3.42 Å, none at 3.43 Å, none of the Cr2–Cr3 pairs at 3.44 Å and none of the Cr1–Cr2 pairs at 4.21 Å", "energy_meV_per_magnetic_atom": 25}, {"order": "spins opposed in none of the Cr1–Cr1 pairs at 2.94 Å, none of the Cr1–Cr2 pairs at 3.08 Å, all of the Cr1–Cr3 pairs at 3.42 Å, none at 3.43 Å, half of the Cr2–Cr3 pairs at 3.44 Å and none of the Cr1–Cr2 pairs at 4.21 Å", "energy_meV_per_magnetic_atom": 42}, {"order": "spins opposed in all of the Cr1–Cr1 pairs at 2.94 Å, half of the Cr1–Cr2 pairs at 3.08 Å, half of the Cr1–Cr3 pairs at 3.42 Å, half at 3.43 Å, half of the Cr2–Cr3 pairs at 3.44 Å and all of the Cr1–Cr2 pairs at 4.21 Å", "energy_meV_per_magnetic_atom": 139}]}, "ground_state": {"method": "r²SCAN+U", "program": "dft", "energy_above_hull_meV_per_atom": 3}, "notes_on_the_results": {"notes": ["By their coarse meshes of k-points, the list's energies can be several meV off.", "This is the lowest state found from 30 collinear starts. The list's distances and energies, per Cr, are from rougher runs with fewer k-points, on the structure relaxed from parallel spins. With the two compared states relaxed and with the full k-points, the best other state lies 23 meV per Cr higher. The list leaves out further states, from +62 up.", "The electrons with a U may settle in several states, and this is the lowest that a search found in this cell.", "It is a half-metal, with its gap in the minority spin.", "The crystal comes out as a metal with its U, which suits insulators: a U favours moments, and an order of charges or orbitals that would open a gap can be missed."]}}